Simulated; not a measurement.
{"formula": "Y6As5F", "space_group": "C2/m", "property": "relaxed structure and formation energy", "method": {"name": "r²SCAN", "program": "dft", "known_error": "On compounds other than oxides and halides in our tests, it missed measured formation enthalpies by 0.06 eV per atom and volumes by 1.6% on average. Its competing phases and elements may have used any of our builds. Put on one zero, their energies agreed within 0.13 meV per atom in nine of ten, but about one magnetic run in fifty ended in another state."}, "notes": ["A learned potential took the relaxation's first steps, and DFT finished it. No distortion of lower symmetry was looked for, except any that an order of spins or orbitals brings, so the crystal may be unstable against one.", "The hull is built from a list of measured and predicted phases of these elements, in the same method. Most of those were relaxed by a learned potential and then loosely by DFT, which in a few left the potential's cell as it was.", "In our tests the cohesive energies of 22 transition metals missed by 0.4 eV per atom on average, and a compound carries its elements' errors in proportion.", "The states at the Fermi level are averaged over about 0.1 eV.", "A label such as Y1 counts that element's sites, in the structure's order.", "The formation energy is relative to hcp Y (ferromagnetic in r²SCAN, unlike the real metal; the moments lower that metal by about 40 meV per Y atom), black As (not its usual form) and F₂ molecules.", "Our list of phases has no other structure of this formula, so none was compared."], "values": {"formation_energy_eV_per_atom": -1.921, "energy_above_hull_meV_per_atom": 91, "cohesive_energy_eV_per_atom": 5.25, "band_gap_eV": 0.0, "states_at_fermi_level_per_eV_per_atom": 0.29, "unenhanced_sommerfeld_coefficient_mJ_per_K2_per_mol_of_atoms": 0.69, "density_g_per_cm3": 5.42, "volume_Å3_per_atom": 23.66, "magnetic_order": "none", "dimensions_of_bonding": 3, "is_polar": false, "nearest_neighbours_Å": {"Y–As": 2.81, "Y–F": 2.92}, "neighbours": {"Y1": "5 As (1 at 2.81, 2 at 2.86 and 2 at 2.87 Å) and 1 F at 2.94 Å [YAs₅F octahedron, uneven bonds]", "Y2": "5 As (1 at 2.83, 2 at 2.86 and 2 at 2.88 Å) and 1 F at 2.92 Å [YAs₅F octahedron, uneven bonds]", "As1": "6 Y (2 at 2.81 and 4 at 2.88 Å)", "As2": "6 Y (2 at 2.83, 2 at 2.86 and 2 at 2.88 Å)", "As3": "6 Y (4 at 2.86 and 2 at 2.87 Å)", "F": "6 Y (4 at 2.92 and 2 at 2.94 Å)"}, "lowest_mixture_of_other_formulas": [{"formula": "YAs", "space_group": "Fm-3m", "share_of_atoms": 0.833, "formation_energy_eV_per_atom": -1.816, "structure_is_from": "the Materials Project"}, {"formula": "YF3", "space_group": "Pnma", "share_of_atoms": 0.111, "formation_energy_eV_per_atom": -4.486, "structure_is_from": "the Materials Project"}, {"formula": "Y", "share_of_atoms": 0.056}], "energy_above_that_mixture_meV_per_atom": 91}, "structure": {"cell": {"a": 7.039, "b": 12.164, "c": 7.034, "beta": 109.44}, "sites": [["Y", "4i", 0.2442, 0, 0.7555], ["Y", "8j", 0.2455, 0.17, 0.2469], ["As", "2a", 0, 0, 0], ["As", "4g", 0, 0.3348, 0], ["As", "4h", 0, 0.1669, 0.5], ["F", "2d", 0, 0.5, 0.5]], "relaxed_in": "r²SCAN", "before_relaxation": {"source": "a guess, made by putting other elements into a known structure and scaling its cell", "space_group": "C2/m", "cell": {"a": 7.048, "b": 12.186, "c": 7.026, "beta": 109.46}, "sites": [["Y", "4i", 0.2377, 0, 0.7572], ["Y", "8j", 0.2396, 0.1741, 0.2418], ["As", "2a", 0, 0, 0], ["As", "4g", 0, 0.3381, 0], ["As", "4h", 0, 0.1674, 0.5], ["F", "2d", 0, 0.5, 0.5]]}}, "notes_on_the_results": {"notes": ["Through its 5 As and 1 F, each Y shares edges with 12 Y, and corners with 6 Y (Y–As/F–Y 178 to 180°).", "No lower state came from starting with parallel spins."]}, "run_times": {"relaxation_and_ground_state": ["The learned potential PET-MAD, first guess at the structure, which DFT may not use (12 atoms): 9 s on 4 vCPUs (Intel Xeon).", "r²SCAN single point, 2 runs (12 atoms): 25 s (5×5×5 k-mesh, light settings) and 32 s (36 k-points, spin-polarised) on 4 vCPUs (Intel Xeon).", "r²SCAN single point, 2 runs (12 atoms, 5×5×5 k-mesh, spin-polarised, light settings): 10 to 12 s each on 16 vCPUs (Intel Xeon).", "r²SCAN relaxation, 2 runs (12 atoms): 11 s (135 k-points, 5 steps) and 27 s (288 k-points, 4 steps) on 16 vCPUs (Intel Xeon).", "r²SCAN single point with band energies (12 atoms, 180 k-points, bands at 230 k-points): 16 s on 16 vCPUs (Intel Xeon).", "Together these used 25 vCPU-minutes."]}}